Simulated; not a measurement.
{"formula": "K3Na2SnP3", "space_group": "Cmce", "property": "point defect", "of": {"defect": "interstitial H"}, "method": {"name": "HSE06 supercell at one k-point, with the atoms held where r²SCAN+rVV10 left them after a search in PBEsol, and corrected for its size", "program": "VASP 6.6.1, with our DFT code for the band gap and the permittivities, and pydefect 0.10.1 for the correction"}, "notes": ["Charges from +1 to −1 were calculated, in a supercell of 72 atoms whose images lie 10.5 Å apart. There, at one mean-value k-point, away from Γ, VASP relaxed twelve defect structures with PBEsol, and then, with r²SCAN+rVV10, the best at each charge that the defect held. A relaxation stops, often at its first step in the second functional, once it is predicted to gain under 4 meV more in the first or 8 meV in the second, and that gain is counted. One that runs out of steps may have up to 50 meV left. The size correction (after Kumagai and Oba) uses a static permittivity of 8.6 to 13.2 by axis.", "VASP then ran HSE06 on four of the defect's structures and on the perfect cell, with the atoms held. Those are the states that were stable in r²SCAN or might become so, and the hybrid hasn't tested any other charge. The valence-band top is the perfect cell's highest level, moved by r²SCAN's step from its k-point to the true top, and the gap of 1.8 eV is HSE06's by our DFT code. These values leave out spin–orbit coupling, which hardly changes the ground state's gap.", "Only its likeliest places were calculated, so a lower one may have been missed. Only the nearest neighbours are listed, so longer bonds may be left out.", "The remaining notes are on the crystal's structure and ground state.", "The gap in r²SCAN+rVV10 is typically 20 to 30% too narrow, by our tests."], "caution": "Some of these results are doubtful; see the notes after them.", "values": {"host_band_gap_eV": 1.82, "stable_charges": null, "transition_levels": [{"charges": "+1/-1", "above_valence_band_eV": null, "below_conduction_band_eV": null}]}, "structure": {"cell": {"a": 19.827, "b": 6.617, "c": 14.904}, "sites": [["K", "8f", 0, 0.2359, 0.1802], ["K", "16g", 0.1673, 0.228, 0.8239], ["Na", "8d", 0.0808, 0, 0], ["Na", "8d", 0.2446, 0, 0], ["Sn", "8d", 0.4114, 0, 0], ["P", "8f", 0, 0.2043, 0.407], ["P", "16g", 0.1583, 0.2205, 0.604]], "relaxed_in": "r²SCAN+rVV10", "starting_structure": "a calculated one from the Materials Project"}, "ground_state": {"method": "r²SCAN+rVV10", "program": "our DFT code", "energy_above_hull_meV_per_atom": 0, "magnetic_order": "none"}, "notes_on_the_results": {"notes": ["As the Fermi level rises through the gap, the defect's charge seems to go from +1 to −1. (+1/−1) isn't settled: at a charge of 0, the study in r²SCAN, with self-interaction taken out, traps its electron, and the hybrid binds it less than that study does, and by under 0.6 eV if at all, on a structure from that study. Whatever that state's energy, the charges +1 and −1 cross 1.65 eV above the valence-band top and 0.18 eV below the conduction-band bottom, so the donor level is at least that deep. The charge of −1 may not be stable at all, since the state at a charge of 0 may lie lower.", "Counting from the valence-band top, the study from r²SCAN+rVV10's energies, in the same gap, has (+1/0) at 1.24 eV. That study's energy at a charge of 0 isn't plain r²SCAN's, whose self-interaction tends to spread a carrier. The trapped electron's energy is taken from its orbital, as calculated in the same structure without that carrier. Not all of that study's levels are settled.", "At a charge of +1, it has 1 P at 1.44 Å. At a charge of −1, it has 4 K at 2.46 to 2.74 Å, 1 Na at 2.51 Å and 1 P at 3.00 Å.", "With self-interaction taken out, the study in r²SCAN traps an electron 0.58 eV from the conduction-band bottom, at a charge of 0. Methods can differ by half an eV or more on such a carrier, even on one structure.", "These further numbers aren't settled. A state at a charge of 0 isn't counted, since a carrier is bound less than in r²SCAN with its self-interaction taken out. If it is counted, then by HSE06's own states, at +1, 0 and −1, the metastable (+1/0) lies 0.11 eV below the conduction-band bottom.", "No starting structure put a second electron into the first one's distortion, so a state with two may lie lower than any here, which would deepen its level or add one."], "on_the_method": {"known_error": "This sort of defect wasn't checked systematically, but donors' levels deeper than 0.1 eV were 0.3 eV from measured ones on average, and anion vacancies' 0.5 eV."}}, "run_times": {"this_property": ["Our DFT code, r²SCAN single point (36 atoms, 12 k-points): 25 s on 4 vCPUs (AMD EPYC).", "Our DFT code, r²SCAN single point (36 atoms, 48 k-points): 17 s on 16 vCPUs (AMD EPYC).", "Our DFT code, r²SCAN single point with band energies, 3 runs (36 atoms): from 10 s (24 k-points, bands at 4 k-points) to 27 s (12 k-points, bands at 59 k-points) on 16 vCPUs (AMD EPYC), summing to 57 s.", "Our DFT code, HSE06 single point with band energies (36 atoms, 6 k-points, bands at 2 k-points): 2.8 min on 32 vCPUs (Intel Xeon).", "Our DFT code, r²SCAN DFPT Γ-point phonons, permittivity and Born charges with their ground state (36 atoms, 16 k-points, further k-points of its own for the field's response): 3.0 min on 16 vCPUs (AMD EPYC).", "pydefect, finite-size charge corrections, 22 runs: 1 to 3 s each on 4 vCPUs (AMD EPYC), summing to 47 s.", "Its runs, timed or not, include those on the perfect crystal, and the semilocal search for the defect's structures."]}}